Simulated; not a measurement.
{"formula": "Sr3Te2Se", "space_group": "P-3m1", "property": "relaxed structure and formation energy", "method": {"name": "r²SCAN+rVV10", "program": "dft", "known_error": "On compounds with a large volume per atom in our tests, it missed measured formation enthalpies by 0.06 eV per atom and volumes by 1.7% on average. Its competing phases and elements may have used any of our builds. Put on one zero, their energies agreed within 0.13 meV per atom in nine of ten, but about one magnetic run in fifty ended in another state."}, "notes": ["A learned potential took the relaxation's first steps, and DFT finished it. No distortion of lower symmetry was looked for, except any that an order of spins or orbitals brings, so the crystal may be unstable against one.", "The values with spin–orbit coupling rest on a further run, with no atom moved. All the others leave it out.", "The hull is built from a list of measured and predicted phases of these elements, in the same method. Most of those were relaxed by a learned potential and then loosely by DFT, which in a few left the potential's cell as it was.", "A label such as Sr1 counts that element's sites, in the structure's order.", "The formation energy is relative to fcc Sr (ferromagnetic in r²SCAN+rVV10, unlike the real metal; the moments lower that metal by about 8 meV per Sr atom), trigonal Te and trigonal Se.", "Our list of phases has no other structure of this formula, so none was compared.", "The gap in r²SCAN+rVV10 is typically 20 to 30% too narrow, by our tests.", "With spin–orbit coupling a gap in r²SCAN+rVV10 is usually too narrow, so it needn't be nearer the real one than the gap without."], "structure": {"cell": {"a": 4.61, "c": 11.32}, "sites": [["Sr", "1a", 0, 0, 0], ["Sr", "2d", "1/3", "2/3", 0.3467], ["Te", "2d", "1/3", "2/3", 0.8268], ["Se", "1b", 0, 0, 0.5]], "relaxed_in": "r²SCAN+rVV10", "before_relaxation": {"source": "a calculated one from the Open Quantum Materials Database", "space_group": "P-3m1", "cell": {"a": 4.638, "c": 11.417}, "sites": [["Sr", "1a", 0, 0, 0], ["Sr", "2d", "1/3", "2/3", 0.3462], ["Te", "2d", "1/3", "2/3", 0.8269], ["Se", "1b", 0, 0, 0.5]]}}, "values": {"formation_energy_eV_per_atom": -2.141, "energy_above_hull_meV_per_atom": 15, "cohesive_energy_eV_per_atom": 4.4, "band_gap_eV": 2.08, "gap_is_direct": false, "least_direct_gap_eV": 2.77, "density_g_per_cm3": 4.76, "volume_Å3_per_atom": 34.72, "magnetic_order": "none", "formation_energy_with_spin_orbit_eV_per_atom": -2.135, "band_gap_with_spin_orbit_eV": 1.83, "least_direct_gap_with_spin_orbit_eV": 2.62, "dimensions_of_bonding": 3, "is_polar": false, "nearest_neighbours_Å": {"Sr–Se": 3.18, "Sr–Te": 3.31}, "neighbours": {"Sr1": "6 Te at 3.31 Å [SrTe₆ octahedron]", "Sr2": "3 Se at 3.18 Å and 3 Te at 3.31 Å [SrSe₃Te₃ octahedron]", "Te": "6 Sr at 3.31 Å", "Se": "6 Sr at 3.18 Å"}, "lowest_mixture_of_other_formulas": [{"formula": "SrTe", "space_group": "Fm-3m", "share_of_atoms": 0.667, "formation_energy_eV_per_atom": -2.04, "structure_is_from": "the Materials Project"}, {"formula": "SrSe", "space_group": "Fm-3m", "share_of_atoms": 0.333, "formation_energy_eV_per_atom": -2.388, "structure_is_from": "the Materials Project"}], "energy_above_that_mixture_meV_per_atom": 15}, "notes_on_the_results": {"notes": ["Through its 6 Te, Sr1 shares edges with 12 Sr, and corners with 6 Sr (Sr–Te–Sr 180°). Through its 3 Te and 3 Se, Sr2 shares edges with 12 Sr, and corners with 6 Sr (Sr–Se/Te–Sr 180°).", "The relaxed crystal is itself among the listed phases, one from OQMD.", "No moments survive from a start with parallel spins.", "The band gap is indirect, from Γ to M. The least direct gap lies at M."]}, "run_times": {"relaxation_and_ground_state": ["The learned potential PET-MAD, first guess at the structure, which DFT may not use (6 atoms): 15 s on 4 vCPUs (AMD EPYC).", "r²SCAN+rVV10 single point, 3 runs (6 atoms): from 7 s (36 k-points) to 12 s (50 k-points, spin-polarised) on 4 vCPUs (AMD EPYC), summing to 30 s.", "r²SCAN+rVV10 relaxation (6 atoms, 50 k-points, 6 steps): 11 s on 4 vCPUs (AMD EPYC).", "r²SCAN+rVV10 single point with band energies, 2 runs (6 atoms, 50 k-points): 7 s (bands at 20 k-points) and 8 s (bands at 52 k-points) on 4 vCPUs (AMD EPYC).", "r²SCAN+rVV10+SOC single point with band energies (6 atoms, 36 k-points, bands at 9 k-points): 14 s on 4 vCPUs (AMD EPYC).", "r²SCAN+rVV10+SOC single point with band energies (6 atoms, 36 k-points, with a search for the band edges over many further k-points): 7 s on 16 vCPUs (AMD EPYC).", "Together these used 7.5 vCPU-minutes."]}}